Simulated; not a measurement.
{"formula": "PdHfF6", "space_group": "R-3", "property": "refractive index and optical absorption", "method": {"name": "r²SCAN by independent particles, moved to HSE06's gap, without excitons, local fields, phonons or spin–orbit coupling", "program": "dft", "known_error": "We have no test on magnets, and in our tests on 54 other crystals with direct gaps over 1.2 eV, it missed the refractive index measured below the gap by 3% on average."}, "notes": ["In a magnet one shift for all transitions is crude, and those within an ion's own shell, which colour many such crystals, are missing.", "The onsets share the error of HSE06's gap. In our one test on a magnet of a 4d or 5d metal HSE06's gap was about 2 eV wider than the measured one, and in 44 magnetic insulators of 3d metals it missed by 0.7 eV on average.", "The remaining notes are on the crystal's structure and ground state.", "r²SCAN can choose the wrong magnetic order, or give one to a crystal that really has none."], "caution": "Some of these results are doubtful; see the notes after them.", "values": {"refractive_index_at_long_wavelengths": 1.55, "electronic_permittivity": 2.4, "refractive_index_at_589_nm": 1.56, "refractive_index_at_589_nm_by_polarisation": {"across c": 1.56, "along c": 1.58}, "birefringence_at_long_wavelengths": 0.015, "birefringence_at_589_nm": 0.017, "abbe_number": 46, "onset_of_direct_absorption_at_1_per_μm_eV": 4.46, "onset_above_band_gap_eV": 0.03, "onset_of_direct_absorption_at_10_per_μm_eV": 4.52, "direct_absorption_at_589_nm_per_μm": 0, "efficiency_of_an_ideal_solar_cell_0.5_μm_thick_by_direct_absorption_percent": 0.0}, "structure": {"cell": {"a": 5.351, "c": 14.697}, "sites": [["Pd", "3a", 0, 0, 0], ["Hf", "3b", 0, 0, 0.5], ["F", "18f", 0.0135, 0.3792, 0.2458]], "relaxed_in": "r²SCAN", "starting_structure": "a calculated one, made by putting other elements into a structure from the Materials Project or the Crystallography Open Database and relaxing it with the learned potential PET-OMat"}, "ground_state": {"method": "r²SCAN", "program": "dft", "energy_above_hull_meV_per_atom": 36, "magnetic_order": "antiferromagnetic"}, "notes_on_the_results": {"notes": ["Every transition is moved up by 1.82 eV, which makes the least direct gap 4.46 eV, as in HSE06. The band gap in HSE06 is 4.43 eV, and without phonons nothing is absorbed between the two.", "The transition across r²SCAN's least direct gap is forbidden or nearly so: its Kane energy 2|p|²/m is under 0.01 eV. No transition at that point up to 3.0 eV higher has a mean Kane energy of 1 eV. But absorption is strong just above that gap, so the transition across the least direct gap doesn't describe the edge.", "The polarisations' onsets lie close together: their spread, from where one reaches 1 per μm to where all do, is 0.01 eV.", "Up to 11 eV, the mean ε₂, smoothed, has 5 peaks, of which the lowest in energy and the most prominent are 1.2 at 4.6 eV, 1.5 at 7.1 eV, 2.7 at 8.3 eV and 0.76 at 9.2 eV.", "The order of its spins splits polarisations that the given structure makes alike, so the spread of the onsets is unsure, and the birefringence may owe something to that order.", "The remaining notes are on the crystal's structure and ground state.", "Without a U, the gap in r²SCAN of a compound with moments on an open d shell can be several times too narrow."]}, "run_times": {"this_property": ["HSE06 single point with band energies (16 atoms, 32 k-points, bands at 3 k-points, spin-polarised): 61 s on 16 vCPUs (AMD EPYC).", "r²SCAN single point with independent-particle optics, 2 runs (16 atoms, 200 k-points, spin-polarised): 37 s (1 k-point for the optics, 47 empty bands) and 13 min (71 empty bands) on 16 vCPUs (AMD EPYC).", "Together these used 4.0 vCPU-hours."]}}